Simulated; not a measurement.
{"formula": "Li4GeS4", "space_group": "Pnma", "property": "relaxed structure and ground state", "method": {"name": "PBE", "program": "dft", "in_general": "The crystal is relaxed with density functional theory in a plane-wave PAW code, using PBE, a GGA functional, with spin. DFT starts from a learned potential's guess (PET-MAD or PET-OMat) where that lies near the starting structure, and from the starting structure too where the guess goes far. A few collinear magnetic orders are tried wherever a moment survives, and the relaxation keeps the starting symmetry unless such an order lowers it. All this is at 0 K, for perfectly ordered crystals, without zero-point energy, spin–orbit coupling, a Hubbard U or long-range dispersion forces."}, "structure": {"cell": {"a": 14.121, "b": 7.789, "c": 6.21}, "sites": [["Li", "4a", 0, 0, 0], ["Li", "4c", 0.0865, 0.25, 0.3722], ["Li", "8d", 0.1778, 0.5022, 0.813], ["Ge", "4c", 0.4108, 0.25, 0.8502], ["S", "4c", 0.0626, 0.25, 0.7692], ["S", "4c", 0.4137, 0.25, 0.2098], ["S", "8d", 0.1563, 0.5126, 0.2167]], "relaxed_in": "PBE", "starting_structure": "a measured one from the Crystallography Open Database", "before_relaxation": {"space_group": "Pnma", "cell": {"a": 14.034, "b": 7.755, "c": 6.15}, "sites": [["Li", "4a", 0, 0, 0], ["Li", "4c", 0.0873, 0.25, 0.3685], ["Li", "8d", 0.1768, 0.5027, 0.8003], ["Ge", "4c", 0.4108, 0.25, 0.8506], ["S", "4c", 0.061, 0.25, 0.7685], ["S", "4c", 0.4129, 0.25, 0.2034], ["S", "8d", 0.1572, 0.5149, 0.2242]]}}, "values": {"volume_Å3_per_atom": 18.98, "density_g_per_cm3": 2.22, "formation_energy_eV_per_atom": -1.077, "band_gap_eV": 2.47, "least_direct_gap_eV": 2.58, "magnetic_order": "none"}, "measured": ["Measured at an unlisted temperature: a = 14.034 Å, b = 7.755 Å and c = 6.150 Å (Solid State Ionics 154, 789, 2002; COD 1531922). The relaxed volume is 2.0% larger. In the measured cell, the relaxed fractional coordinates put every atom within 0.08 Å of its measured place."], "notes_on_the_results": {"notes": ["Relaxed Li₄GeS₄: space group Pnma, 36 atoms in the primitive cell, 18.98 Å³ per atom, 2.22 g/cm³", "Neighbours: Li1 has 6 S (2 at 2.57, 2 at 2.59 and 2 at 2.92 Å) and 2 Li at 2.77 Å [LiS₆ octahedron, uneven bonds, angles 87 to 93°]. Li2 and Li3 have 4 S at 2.41 to 2.57 Å [LiS₄, with angles of 93 to 123°]. Ge has 4 S (1 at 2.23, 2 at 2.24 and 1 at 2.27 Å) [GeS₄ tetrahedron]. S1 has 1 Ge at 2.27 Å and 5 Li (1 at 2.49 and 4 at 2.57 Å). S2 has 1 Ge at 2.23 Å and 5 Li (2 at 2.41, 1 at 2.49 and 2 at 2.92 Å). S3 has 1 Ge at 2.24 Å and 4 Li at 2.42 to 2.59 Å. The shortest Li–Ge distance is 3.02 Å.", "Formation energy: −1.077 eV per atom, from bcc Li (space group Im-3m), Ge (space group Fd-3m) and orthorhombic S₈ (space group Fddd).", "Magnetism: no moments survive from a start with parallel spins.", "Band gap (PBE): 2.47 eV, indirect, from Γ to a point near k = (0, 0, 0.34). The least direct gap is 2.58 eV, at a point near k = (0, 0, 0.37). Here k is in the reciprocal axes of the conventional cell."]}, "run_times": {"this_calculation": ["The learned potential PET-MAD, first guess at the structure, which DFT may not use (36 atoms): 14 s on 4 vCPUs (Intel Xeon).", "PBE single point, 2 runs (36 atoms): 21 s (60 k-points) and 29 s (18 k-points, spin-polarised) on 4 vCPUs (AMD EPYC).", "PBE relaxation (36 atoms, 18 k-points, 6 steps): 7 s on 16 vCPUs (AMD EPYC).", "PBE single point with band energies, 2 runs (36 atoms, 18 k-points): 7 s (bands at 18 k-points) and 8 s (bands at 36 k-points) on 16 vCPUs (AMD EPYC).", "PBE single point with band energies (36 atoms, 18 k-points, bands at 7 k-points): 14 s on 4 vCPUs (AMD EPYC).", "Together these used 11 vCPU-minutes."]}}